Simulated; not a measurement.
{"fragment": "Co(CO)(NO)", "formula": "CoCNO2", "covered_by": "O*, 10 in the cell, or 11.0 a nm²", "face": "CoAl(110)", "about": "Part of a network of reactions for the thermal atomic layer deposition of CoAl on itself. The slab was cut from the crystal at rev-vdW-DF2's lattice (a = 2.839 Å), and is 6.2 Å thick, with its lowest 50% of atoms held and Al and Co outermost. It's the face that NiAl and RhAl have lowest in rev-vdW-DF2, and its surface energy is 5% above that of CoAl's own lowest, (210), at the middle of the film's range of chemical potentials. In rev-vdW-DF2's tests of this slab with Cl, CO and an adatom, a finer k-mesh than the energies' moved an energy of adsorption by up to 0.02 eV (0.8%), a wider cell (where the site was the same) by 0.006 eV (0.3%), and more held layers by 0.04 eV (1.9%), where the percentages are of those energies' mean size. The clean slab has no moment in rev-vdW-DF2, but r²SCAN+rVV10 has a magnetic state that is 41 meV an atom lower, which isn't used.", "method": "Plane-wave PAW DFT in our DFT code. rev-vdW-DF2 made the structures and vibrations, from starts that learned potentials proposed, and r²SCAN+rVV10, optB88-vdW and RPBE are single points on those structures. optB88-vdW is close kin to rev-vdW-DF2, so their agreement shows little. RPBE has no dispersion, so it binds large fragments too weakly, to the slab and to each other. A star marks what is adsorbed. Energies are electronic, with no zero-point energy unless they say so. PET-MAD ran with D3 dispersion. The slab is Al32Co32, with its lowest 32 atoms held, in a cell of 0.91 nm² by 25 Å, with a dipole correction. Its k-mesh is 2×2 shifted for structures and 3×3 shifted for energies, which are extrapolated from a Gaussian smearing of 0.2 eV. Each energy had a search for lower electronic states. rev-vdW-DF2's also tested for a magnet, and the other methods have spin only where it found one. In a bond or a structure the slab's atoms are marked (s) and the layer's (l), and z is from the slab's highest atom under the layer alone. Atoms count as bonded within 1.22 times the sum of their covalent radii plus 0.1 Å, and hollows of different stacking aren't told apart. Wavenumbers are with the slab held still, so by the reduced mass the stretch of a bond to one of its atoms is too low, by up to about half where that atom is much the lighter. The layer is held still too, so the stretch of a heavy atom's bond to one of its light atoms can be several times too low. The layer's copies are spectators, and whatever the equation names is added to them. Every structure has that same count, which stay whole on the slab but are arranged anew, and its energy is taken against the layer alone, as its own search arranged it, which needn't be the lowest way. What is added can squeeze the spectators into the rest of a small cell, which can cost more than on a wide face at this coverage. Only a metal atom that is added, bare or in a complex, may bond to spectators, and not if one of its ligands is their like. Any other bond to one counts as another species, and so as another step. Whether such a layer would form, or last at a process's temperature, isn't tested here.", "the_layer_alone_in_rev-vdW-DF2": {"copies_by_their_bonds": {"O to 2 Al and 1 Co": 8, "O to 2 Al and 2 Co": 2}}, "known_errors": ["Against 9 binding energies of H, O and small molecules on Ru, Rh and Ir, derived from measurements, the mean absolute error was 0.33 eV (29% of the mean size) in rev-vdW-DF2, 0.49 (43%) in r²SCAN+rVV10, 0.33 (29%) in optB88-vdW and 0.29 (25%) in RPBE. In rev-vdW-DF2, all of them were too strong. RPBE's error is mostly that of NH₃ and two alkanes, which it binds too weakly or not at all. In rev-vdW-DF2, 7 differences between them of over 0.2 eV (0.61 on average) were 25% off, and 100% had the right sign. So rev-vdW-DF2 missed our pass mark (0.2 eV and 25%, with differences under 50% off and 85% right in sign). Trends between faces are barely tested. No measured case had a halogen, a precursor or a large ligand, or was on Mo or a compound.", "In all 26 whole reactions that were checked against tabulated enthalpies (of metal halides, carbonyls and RuO₄), all four methods put the way from the gaseous precursor to the film too far uphill, by a mean 1.6 to 1.9 eV a molecule (47% to 57% of the mean size). Their spread doesn't show this error, and how it's shared among the steps is unknown.", "That check is of clean faces. Among spectators only two values were checked, water's binding among O on Ru and CO's barrier to burning among O on Rh (with 0.44 of a layer, against the measured 0.5), and the mean absolute error was 0.18 eV (20% of the mean size) in rev-vdW-DF2, 0.33 (37%) in r²SCAN+rVV10, 0.18 (21%) in optB88-vdW and 0.27 (30%) in RPBE. These are too few for a pass.", "A lower arrangement may exist. A fragment that is no step's reactant has seldom had such a start.", "Of 161 random states and tops on covered faces, a search twice as long from another seed found one lower by over 0.1 eV for 29 (18%), by 1.12 eV at most, and only a higher one for 25. It found one for 1 of the 2 that had none.", "In 14 random cases with no spin in the narrower cells, VASP's r²SCAN+rVV10 gave the saddles' heights over their two ends within 0.008 eV of this program's on average (1.0% of their mean size), and 0.04 eV at worst."], "search": "The learned potential PET-MAD relaxed 72 starts, and then 32 changes to the lowest. Some were set aside, as it broke up (2 starts). Another learned potential relaxed the lowest again. DFT relaxed 5 of the proposed structures.", "reaction": "Co(solid) + CH4(g) + 2 H2O(g) + NH3(g) → Co(CO)(NO)* + 5.5 H2(g)", "its_energy_eV": {"covered": {"rev-vdW-DF2": 3.91, "optB88-vdW": 3.66, "RPBE": 4.86, "range": "1.20 eV, 29% of their mean size (0.25 eV without RPBE)", "signs": "agree"}, "clean": {"rev-vdW-DF2": 3.0, "r²SCAN+rVV10": 3.67, "optB88-vdW": 2.92, "RPBE": 3.89}}, "rise_from_the_clean_face_eV": {"rev-vdW-DF2": 0.91, "r²SCAN+rVV10": 0.96, "optB88-vdW": 0.74, "RPBE": 0.97, "range": "0.23 eV, 26% of their mean size (0.22 eV without RPBE)", "signs": "agree"}, "in_rev-vdW-DF2": {"bonded": "Co to 2 Al and 2 Co; C to 2 Al and 2 Co", "bonded_on_the_clean_face": "Co to 2 Al and 2 Co; C to 2 Al and 2 Co; N to 1 Co", "bonds_to_the_slab_Å": {"Co1–Co(s)": [2.35, 2.49], "Co1–Al(s)": [2.54, 2.55], "C2–Co(s)": [1.83, 1.87], "C2–Al(s)": [2.38, 2.39]}, "own_bonds_Å": {"Co1–C2": 2.24, "Co1–O3": 2.05, "C2–O3": 1.24, "Co1–N4": 1.62, "N4–O5": 1.16}, "bader_charge_e": -0.87, "bader_charges_e": {"Co1": 0.32, "C2": 0.1, "O3": -1.06, "N4": 0.12, "O5": -0.36}, "work_function_eV": {"the_layer_alone": 6.22, "with_it": 5.67}, "moment_of_the_cell_μB": {"the_layer_alone": 3.93, "with_it": 3.35}, "wavenumbers_cm-1": "40 75 134 135 156 181 320 381 421 454 481 543 656 1484 1837", "to_the_nearest_spectators_Å": ["C2–O(l) 2.88", "Co1–O(l) 3.06", "C2–O(l) 3.13"], "structure_Å": "Co1 0.00 0.00 1.38; C2 -1.22 -1.74 0.68; O3 -1.15 -1.61 1.92; N4 0.68 1.01 2.45; O5 1.23 1.85 3.03; Al(s) -1.44 1.48 -0.11; Al(s) 1.91 -0.81 -0.08; Co(s) 0.85 1.21 -0.61; Co(s) -0.59 -0.80 -0.75; Al(s) 0.44 -3.18 -0.24; Al(s) -3.10 -0.63 -0.31; Co(s) -1.97 -2.92 -0.57; O(l) -2.93 -4.05 0.91; O(l) 1.75 -2.39 0.66; O(l) -4.34 -1.46 0.65"}, "notes": ["The solid metal has r²SCAN+rVV10's own change with spin, which is larger than rev-vdW-DF2's. So no energy against it is given in that method where the surface takes rev-vdW-DF2's."], "doubts": ["Some of these results are doubtful; see the notes after them."], "notes_on_the_results": {"doubts": ["Co(CO)(NO)*, with the layer, moves an atom of the slab by about 1.37 Å, so it doesn't simply lie on the face as that was cut.", "Co(CO)(NO)* has a moment, but r²SCAN+rVV10 would make the whole slab a magnet. So that method ran without spin, and its energy includes rev-vdW-DF2's change with spin, of -0.09 eV.", "Co(CO)(NO)* on the clean face has a ligand that touches its Co only by another atom than the usual C, which is 2.50 Å away.", "Co(CO)(NO)* on the clean face has a moment, but r²SCAN+rVV10 would make the whole slab a magnet. So that method ran without spin, and its energy includes rev-vdW-DF2's change with spin, of -0.01 eV.", "The layer alone has a moment, but r²SCAN+rVV10 would make the whole slab a magnet. So that method ran without spin, and its energy includes rev-vdW-DF2's change with spin, of -0.05 eV.", "The layer alone has a moment in RPBE that differs from rev-vdW-DF2's by over 2 μB, so that energy may include the slab's own magnetism."]}, "run_times": ["a search for a fragment's layers with the learned potential PET-MAD (80 atoms): 2,320 s on 16 vCPUs (AMD EPYC).", "anneals by molecular dynamics, and relaxations with a learned potential, and not DFT (74 atoms): 121 s on one shared H100.", "relaxations with a learned potential, and not DFT, 2 runs (74 to 79 atoms): 2 s each on one shared H100.", "rev-vdW-DF2 relaxation of a slab in our DFT code, 10 runs (74 to 79 atoms): 63 to 636 s each on 16 vCPUs (AMD EPYC, Intel Xeon).", "rev-vdW-DF2 single point on a slab in our DFT code, with a search for lower electronic states, 6 runs (74 to 79 atoms): 21 to 2,024 s each on 16 vCPUs (AMD EPYC, Intel Xeon).", "a search for a fragment's poses with the learned potential PET-MAD (69 atoms): 680 s on 16 vCPUs (AMD EPYC).", "a search for a fragment's poses among spectators with the learned potential PET-MAD (79 atoms): 609 s on 16 vCPUs (Intel Xeon).", "r²SCAN+rVV10 single point on a slab in our DFT code, with a search for lower electronic states, 2 runs (74 to 79 atoms): 87 to 103 s each on 16 vCPUs (AMD EPYC).", "optB88-vdW single point on a slab in our DFT code, with a search for lower electronic states, 2 runs (74 to 79 atoms): 188 to 545 s each on 16 vCPUs (AMD EPYC, Intel Xeon).", "RPBE single point on a slab in our DFT code, with a search for lower electronic states, 2 runs (74 to 79 atoms): 222 to 600 s each on 16 vCPUs (Intel Xeon).", "rev-vdW-DF2 force constants of an adsorbate by finite differences in our DFT code (79 atoms): 479 s on 16 vCPUs (AMD EPYC)."]}